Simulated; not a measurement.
{"formula": "K3Dy2BiTe6", "space_group": "C2/m", "property": "relaxed structure and formation energy", "method": {"name": "r²SCAN+rVV10", "program": "Our DFT code, and our DFT code for spin–orbit coupling"}, "notes": ["A learned potential took the relaxation's first steps, and DFT finished it. No distortion of lower symmetry was looked for, except any that an order of spins or orbitals brings, so the crystal may be unstable against one.", "The values with spin–orbit coupling rest on a further run, with no atom moved. All the others leave it out. In our tests on four compounds of Pb, formation energies lay 0.12 eV per atom below measured enthalpies on average without the coupling, and 0.03 below with it.", "The hull is built from a list of measured and predicted phases of these elements, in the same method. Most of those were relaxed by a learned potential and then loosely by DFT, which in a few left the potential's cell as it was.", "A label such as K1 counts that element's sites, in the structure's order.", "Our list of phases has no other structure of this formula, so none was compared.", "Dy is calculated as trivalent, with its 4f electrons held in the core, so their moment and levels are left out. Its PAW file is pslibrary's, regenerated with an added f projector that was set by agreement with VASP.", "Without spin–orbit coupling, the gap in r²SCAN+rVV10 of a compound of Pb, Bi or Po can be far wider than the real one, as it is in PbTe and Bi₂Te₃.", "With spin–orbit coupling a gap in r²SCAN+rVV10 is usually too narrow, so it needn't be nearer the real one than the gap without."], "structure": {"cell": {"a": 7.778, "b": 13.47, "c": 8.502, "beta": 107.75}, "sites": [["K", "2a", 0, 0, 0], ["K", "4g", 0, 0.3356, 0], ["Dy", "4h", 0, 0.167, 0.5], ["Bi", "2d", 0, 0.5, 0.5], ["Te", "4i", 0.2322, 0, 0.7114], ["Te", "8j", 0.2399, 0.331, 0.7124]], "relaxed_in": "r²SCAN+rVV10", "before_relaxation": {"source": "a calculated one from the Alexandria database", "space_group": "C2/m", "cell": {"a": 7.859, "b": 13.612, "c": 8.652, "beta": 107.63}, "sites": [["K", "2a", 0, 0, 0], ["K", "4g", 0, 0.3359, 0], ["Dy", "4h", 0, 0.1671, 0.5], ["Bi", "2d", 0, 0.5, 0.5], ["Te", "4i", 0.2307, 0, 0.7082], ["Te", "8j", 0.2392, 0.3308, 0.7093]]}}, "values": {"formation_energy_eV_per_atom": -1.341, "energy_above_hull_meV_per_atom": 3, "band_gap_eV": 2.29, "gap_is_direct": false, "least_direct_gap_eV": 2.58, "density_g_per_cm3": 5.55, "volume_Å3_per_atom": 35.34, "magnetic_order_without_4f_moments": "none", "formation_energy_with_spin_orbit_eV_per_atom": -1.312, "band_gap_with_spin_orbit_eV": 1.55, "least_direct_gap_with_spin_orbit_eV": 1.59, "dimensions_of_bonding": 3, "is_polar": false, "nearest_neighbours_Å": {"Dy–Te": 3.09, "Bi–Te": 3.14, "K–Te": 3.46}, "neighbours": {"K1": "6 Te (2 at 3.46 and 4 at 3.50 Å) [KTe₆ octahedron, angles 80 to 100°]", "K2": "6 Te (2 at 3.48, 2 at 3.49 and 2 at 3.50 Å) [KTe₆ octahedron, angles 79 to 101°]", "Dy": "6 Te at 3.09 Å [DyTe₆ octahedron]", "Bi": "6 Te at 3.14 Å [BiTe₆ octahedron, angles 87 to 93°]", "Te1": "2 Dy at 3.09 Å, 1 Bi at 3.14 Å and 3 K (1 at 3.46 and 2 at 3.49 Å)", "Te2": "2 Dy at 3.09 Å, 1 Bi at 3.14 Å and 3 K (1 at 3.48 and 2 at 3.50 Å)"}, "lowest_mixture_of_other_formulas": [{"formula": "KDyTe2", "space_group": "R-3m", "share_of_atoms": 0.667, "formation_energy_eV_per_atom": -1.652, "structure_is_by_analogy": true}, {"formula": "KBiTe2", "space_group": "R-3m", "share_of_atoms": 0.333, "formation_energy_eV_per_atom": -0.729, "structure_is_by_analogy": true}], "energy_above_that_mixture_meV_per_atom": 3}, "notes_on_the_results": {"notes": ["Through its 6 Te, Dy shares edges with 3 Dy and 3 Bi. Through its 6 Te, Bi shares edges with 6 Dy. That count leaves out K.", "The formation energy is relative to bcc K, hcp Dy (with weak ferromagnetic 5d moments in r²SCAN+rVV10; another order or stacking of that metal may lie slightly lower), rhombohedral Bi and trigonal Te.", "Formation energies here have false steps from one lanthanide to the next. The energy above the hull mostly cancels these steps. These calculations overstate the lanthanides' contraction. In our r²SCAN tests against measured cells, insulators' volumes were typically 2% too large with Pr or Nd and 1 to 2% too small with Dy to Tm, against 0.5% too large with Y, La or Lu.", "No moments survive from a start with parallel spins.", "The band gap is indirect, from a point near k = (0.09, 0, −0.04) to the zone-boundary point k = (0, 1, 0). The least direct gap lies at a point near k = (0.02, 0.4, −0.03). Here k is in the reciprocal axes of the conventional cell.", "The earlier builds can't add it with PAW files that hold 4f electrons in the core. The two runs' gaps are 1.54 eV with the coupling and 2.28 eV without it, and the gap that is given adds that change to the ground state's own."], "on_the_method": {"known_error": "On compounds with a large volume per atom in our tests, it missed measured formation enthalpies by 0.06 eV per atom and volumes by 1.7% on average. Its competing phases and elements may have used any of our builds. Put on one zero, their energies agreed within 0.13 meV per atom in nine of ten, but about one magnetic run in fifty ended in another state."}}, "run_times": {"relaxation_and_ground_state": ["The learned potential PET-OMat, first guess at the structure, which DFT may not use (12 atoms): 9 s on 4 vCPUs (Intel Xeon).", "Our DFT code, r²SCAN+rVV10 single point (12 atoms, 3×3×3 k-mesh, spin-polarised): 35 s on 4 vCPUs (Intel Xeon).", "Our DFT code, r²SCAN+rVV10 relaxation, 2 runs (12 atoms): 18 s (3×3×3 k-mesh, 6 steps) and 24 s (100 k-points, 2 steps) on 16 vCPUs (Intel Xeon).", "Our DFT code, r²SCAN+rVV10 single point with band energies, 3 runs (12 atoms, 3×3×3 k-mesh): from 5 s (bands at 37 k-points) to 16 s (bands at 54 k-points) on 16 vCPUs, summing to 28 s.", "Our DFT code, r²SCAN+rVV10 single point with band energies (12 atoms, 18 k-points, bands at 13 k-points): 30 s on 4 vCPUs (Intel Xeon).", "Our DFT code, r²SCAN+rVV10+SOC single point with band energies (12 atoms, 18 k-points, bands at 13 k-points, with a search for the band edges over many further k-points): 3.8 min on 4 vCPUs (Intel Xeon).", "Together these used 39 vCPU-minutes."]}}